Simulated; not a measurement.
{"title": "GeH₄(g) → GeH₃* + H*, at the two atoms of one dimer (bare Si and bare Ge) on Si₀.₇₅Ge₀.₂₅(001)-2×1, strained to the lattice of Si (−1.0%)", "sort": "dissociative adsorption", "process": "epitaxy on Si₀.₇₅Ge₀.₂₅ from the vapour, or its doping, pretreatment or contamination", "equation": "GeH₄(g) → GeH₃* + H*", "surface": "Si₀.₇₅Ge₀.₂₅(001)-2×1, strained to the lattice of Si (−1.0%): rows of dimers, eight to a cell. It is clean. The site is the two atoms of one dimer (Si and Ge), which are bare. In the equation, * marks a group on the surface.", "molecules": ["germane"], "series": [{"series": "dissociative adsorption, as the crystal changes (reaction: GeH₄(g) → GeH₃* + H*; face: (001)-2×1; cover of the other sites: none; strain: that of growth on Si; at the two atoms of one dimer (bare Si and bare Ge))", "what_changes": "the crystal", "here": "Si₀.₇₅Ge₀.₂₅"}, {"series": "dissociative adsorption, as the site's atoms change (reaction: GeH₄(g) → GeH₃* + H*; crystal: Si₀.₇₅Ge₀.₂₅; face: (001)-2×1; cover of the other sites: none; site: the two atoms of one dimer; strain: that of growth on Si)", "what_changes": "the site's atoms", "here": "at the two atoms of one dimer (bare Si and bare Ge)"}, {"series": "dissociative adsorption, as the reaction changes (crystal: Si₀.₇₅Ge₀.₂₅; face: (001)-2×1; cover of the other sites: none; strain: that of growth on Si; at the two atoms of one dimer (bare Si and bare Ge))", "what_changes": "the reaction", "here": "GeH₄(g) → GeH₃* + H*"}], "method": {"slab": "The slab has 7 atomic layers, and was built, before its strain, at the weighted mean of the r²SCAN+rVV10 lattice constants of Si and Ge. Its atoms are in one fixed random arrangement, apart from the site's, and other arrangements would give other values. Its lowest two layers are held, as is the underside's ending of H. The top's reconstruction and cover were chosen, and weren't tested against others. For this record DFT relaxed all but the 64 held atoms of the slab's 144 (Ge₂₈Si₈₄H₃₂), in a periodic cell of 15.37 by 15.37 Å at 90° (2.36 nm²) that is 25 Å high.", "dft": "Plane-wave PAW DFT in our DFT code, with a cutoff of 510 eV (around which the plane waves fade out), the single k-point (0.25, 0.25), Gaussian smearing of 0.02 eV and a dipole correction. Each gas is one molecule in a box, at the same cutoff. Structures were converged on r²SCAN+rVV10's own forces, to 0.03 eV/Å unless a doubt says otherwise, by our optimiser, in which a learned potential only chooses the next point. Each energy is then a single point with a search for lower electronic states, magnetic ones included. The values in HSE06-D3(BJ), rev-vdW-DF2 and RPBE are such single points on r²SCAN+rVV10's structures, and not those methods' own minima or saddles. RPBE has no dispersion term, so can put a state that dispersion binds, as it does a large adsorbed molecule, far too high.", "search": "Paths were searched with the potential PET-MAD (PET-MAD-S 1.6, learned from r²SCAN without spin), with D3(BJ) added. From 2 choices of reacting atoms it relaxed 194 poses with the bonds half made, tried to climb from 18 of them to saddles, and drove the bonds from 36 other starts, and found 13 paths, repeats included. The choices were of these sorts: GeH₃ goes to the Si atom and H to the Ge atom; GeH₃ goes to the Ge atom and H to the Si atom. Some of those tries were on this slab with its other bare atoms of group IV capped by H, since the potential can let them catch the fragments. A saddle from there was only a first guess on the bare slab. 2 of the lowest paths were then tried in DFT. The record gives one that runs downhill from the gas if there is one, and otherwise the lowest, preferring those without side reactions. Each saddle has a negative curvature in DFT, and was followed down on both sides. A lower path, or another reaction altogether, may exist. Any barrier between the gas and the path's start wasn't searched for in DFT.", "zero_point_terms": "They are harmonic, from the vibrations of 11 atoms at and around the reacting bonds, with all the others held. Each is for r²SCAN+rVV10's own states, and needn't suit a method whose value is between others.", "warnings": "The optimiser's points go through the program's interface for dynamics, which can warn of a trajectory's energy whenever the search jumps to an unrelated structure. A real change of electronic state at a given structure shows against its single point, and is then listed as a doubt."}, "known_errors": ["This sort of step missed our check against measurements. Against 3 measured activation energies of hydrides' and HCl's sticking on Si(001) and Ge(001), with zero-point terms added and the lowest of our mechanisms for each, r²SCAN+rVV10 was off by 0.33 eV on average (98% of their mean size), and too low in each. On the same structures the error was 0.26 eV (77%) in HSE06-D3(BJ), 0.21 eV (62%) in rev-vdW-DF2, 0.19 eV (57%) in RPBE. An apparent activation energy of sticking is only a rough measure of the saddle's energy from the gas.", "In 94 random steps of this kind, a second search with two to four times the tries found a path more than 0.1 eV lower, or one with no barrier, in 6, where barriers averaged 1.0 eV. Six slower ones hadn't ended, and neither search can find a mechanism that wasn't among its routes.", "On our structures, mostly of non-metals, VASP's single points repeated 133 of r²SCAN+rVV10's barriers to 0.008 eV on average (1% of their mean size), and 159 reaction energies to 0.012 eV (1%). A finer k-mesh moved such values by under 0.01 eV on average (under 1%), and by 0.17 eV at most.", "Energies are electronic ones, extrapolated to no smearing, with no zero-point, thermal or entropy terms and no spin–orbit coupling. They hold for this slab and coverage, and the slab's size wasn't varied for this case."], "doubts": ["Some of these results are doubtful; see the notes after them."], "reacting_bonds": {"site_and_mechanism": "GeH₃ goes to the Ge atom and H to the Si atom", "bonds_to_form": ["Ge145–Ge12", "H146–Si11"], "bonds_to_break": ["Ge145–H146"]}, "outcome": "Two saddles were found on the path.", "values": [{"quantity": "barrier", "definition": "The energy of saddle 1 less that of the adsorbed complex. It's the path's largest rise from a minimum to a later saddle. The path itself starts 0.04 eV above the latter, and no barrier between those two was calculated.", "eV": {"r²SCAN+rVV10": 0.42, "HSE06-D3(BJ)": 0.47, "rev-vdW-DF2": 0.4, "RPBE": 0.32}, "agreement": "The slab's 3 methods with dispersion span 0.07 eV, or 17% of r²SCAN+rVV10's value.", "zero_point_term_to_add_eV": {"r²SCAN+rVV10": -0.03}}, {"quantity": "saddle's energy from the gas", "definition": "The energy of saddle 1 less that of the reactants apart. It's negative where the saddle lies below the gas's level.", "eV": {"r²SCAN+rVV10": -0.07, "HSE06-D3(BJ)": -0.13, "rev-vdW-DF2": -0.03, "RPBE": 0.4}, "agreement": "The slab's 3 methods with dispersion agree on the sign, and span 0.10 eV. RPBE, without dispersion, has the opposite sign to r²SCAN+rVV10.", "zero_point_term_to_add_eV": {"r²SCAN+rVV10": 0.0}}, {"quantity": "reverse barrier, with further reactions", "definition": "The energy of saddle 1 less that of the path's end. It's the largest such rise on the way back from the path's end. It isn't that of the equation as written, since other bonds have changed too (in the path's end, Si11–Ge145 and Ge12–H149 formed, and Si11–Ge12 and Ge145–H149 parted).", "eV": {"r²SCAN+rVV10": 2.07, "HSE06-D3(BJ)": 2.09, "rev-vdW-DF2": 1.77, "RPBE": 1.63}, "agreement": "The slab's 3 methods with dispersion span 0.32 eV, or 15% of r²SCAN+rVV10's value.", "zero_point_term_to_add_eV": {"r²SCAN+rVV10": -0.06}}, {"quantity": "largest rise", "definition": "Each method's own largest rise from one state to a later one, between the reactants and the products, among the states that it calculated. In r²SCAN+rVV10 it's from the adsorbed complex to saddle 1.", "eV": {"r²SCAN+rVV10": 0.42, "HSE06-D3(BJ)": 0.47, "rev-vdW-DF2": 0.4, "RPBE": 0.4}, "agreement": "The slab's 3 methods with dispersion span 0.07 eV, or 17% of r²SCAN+rVV10's value.", "zero_point_term_to_add_eV": {"r²SCAN+rVV10": -0.03}}, {"quantity": "adsorption energy", "definition": "The energy of the adsorbed complex less that of the reactants apart. It's negative where the gas binds, before it reacts. Only places near the reacting sites were searched.", "eV": {"r²SCAN+rVV10": -0.49, "HSE06-D3(BJ)": -0.6, "rev-vdW-DF2": -0.42, "RPBE": 0.08}, "agreement": "The slab's 3 methods with dispersion agree on the sign, and span 0.18 eV, or 37% of r²SCAN+rVV10's value. RPBE, without dispersion, has the opposite sign to r²SCAN+rVV10.", "zero_point_term_to_add_eV": {"r²SCAN+rVV10": 0.03}}, {"quantity": "reaction energy, with further reactions", "definition": "The energy of the path's end less that of the reactants apart. It's negative where the step releases energy. The product is the minimum in which this path ends, and may not be the lowest. It isn't that of the equation as written, since other bonds have changed too (in the path's end, Si11–Ge145 and Ge12–H149 formed, and Si11–Ge12 and Ge145–H149 parted).", "eV": {"r²SCAN+rVV10": -2.14, "HSE06-D3(BJ)": -2.22, "rev-vdW-DF2": -1.8, "RPBE": -1.23}, "agreement": "The slab's 3 methods with dispersion agree on the sign, and span 0.42 eV, or 20% of r²SCAN+rVV10's value. RPBE, without dispersion, has the same sign as r²SCAN+rVV10.", "zero_point_term_to_add_eV": {"r²SCAN+rVV10": 0.05}}, {"quantity": "reaction energy to the lowest product found", "definition": "The same equation's energy, to the lowest product of a separate search over sites and conformers, which a learned potential proposed and DFT relaxed. No path to that product was calculated. This case's series take this value. Its route or site, before it relaxed: GeH₃ goes to the Ge atom and H to the Si atom. In it Si11 is bonded to H146, Si27, Ge23 and Ge12; Ge12 is bonded to Si28, Si24, Ge145 and Si11; Ge145 is bonded to H149, H147, H148 and Ge12; H146 is bonded to Si11.", "eV": {"r²SCAN+rVV10": -2.04, "HSE06-D3(BJ)": -2.11, "rev-vdW-DF2": -1.75, "RPBE": -1.35}, "agreement": "The slab's 3 methods with dispersion agree on the sign, and span 0.36 eV, or 18% of r²SCAN+rVV10's value. RPBE, without dispersion, has the same sign as r²SCAN+rVV10."}], "rate_constants": {"about": "log₁₀ of rates in s⁻¹ over one saddle at one site, by harmonic transition-state theory. Each takes its method's energies, and r²SCAN+rVV10's quantum vibrations of the atoms that the zero-point terms cover, with those under 50 cm⁻¹ raised to that. The spread is that of the methods with dispersion. It isn't the whole error, since tunnelling, other paths, anharmonic motion and the other atoms' entropy are left out. None is given where a barrier is too low for the theory, or from a molecule that the method binds by under 3kT. They haven't been checked against measurements, and aren't rates of growth or etching.", "tables": [{"of": "From the gas over saddle 1. It's for a free site and an ideal gas at 1 Torr, and holds while adsorbed molecules mostly desorb again. None is given where they would mostly fill the site.", "rates": [{"celsius": 400, "log10_per_second": {"r²SCAN+rVV10": 3.3, "HSE06-D3(BJ)": 3.7, "rev-vdW-DF2": 2.9, "RPBE": -0.3}, "spread_in_decades": 0.8}, {"celsius": 600, "log10_per_second": {"r²SCAN+rVV10": 3.3, "HSE06-D3(BJ)": 3.7, "rev-vdW-DF2": 3.1, "RPBE": 0.6}, "spread_in_decades": 0.6}, {"celsius": 800, "log10_per_second": {"r²SCAN+rVV10": 3.4, "HSE06-D3(BJ)": 3.7, "rev-vdW-DF2": 3.2, "RPBE": 1.2}, "spread_in_decades": 0.5}, {"celsius": 1000, "log10_per_second": {"r²SCAN+rVV10": 3.5, "HSE06-D3(BJ)": 3.7, "rev-vdW-DF2": 3.3, "RPBE": 1.6}, "spread_in_decades": 0.4}]}, {"of": "From the adsorbed complex over saddle 1. The molecule can desorb instead, so this doesn't rank gases by how readily they react.", "rates": [{"celsius": 400, "log10_per_second": {"r²SCAN+rVV10": 9.6, "HSE06-D3(BJ)": 9.3, "rev-vdW-DF2": 9.8, "RPBE": null}, "spread_in_decades": 0.5}, {"celsius": 600, "log10_per_second": {"r²SCAN+rVV10": 10.3, "HSE06-D3(BJ)": 10.0, "rev-vdW-DF2": 10.5, "RPBE": null}, "spread_in_decades": 0.5}, {"celsius": 800, "log10_per_second": {"r²SCAN+rVV10": 10.7, "HSE06-D3(BJ)": 10.5, "rev-vdW-DF2": 10.9, "RPBE": null}, "spread_in_decades": 0.4}, {"celsius": 1000, "log10_per_second": {"r²SCAN+rVV10": 11.0, "HSE06-D3(BJ)": 10.9, "rev-vdW-DF2": 11.2, "RPBE": null}, "spread_in_decades": 0.3}]}]}, "notes": ["HSE06-D3(BJ)'s values are less sure, since the program warned of the surface before the step, saddle 1, intermediate 1, saddle 2, the path's end and the adsorbed complex (dispersion reference change)."], "states": {"about": "All of these are r²SCAN+rVV10's, unless a key names another method. An atom's number is its place in the cell, and a bonded neighbour is any atom within about 1.3 times the sum of the covalent radii, which at a saddle can be a mere contact. Energies count from the surface before the step, with any arriving gas far away. An imaginary wavenumber is from DFT's curvature along a direction that the optimiser's model gave, so its size is a lower limit. Stiff vibrations are the harmonic ones above 1300 cm⁻¹, of the atoms around the reacting bonds alone. Bader's charges are left out where their basins were doubtful, and on a slab with covalent bonds between like atoms, where their signs can mislead. Löwdin's are on another scale, and are too positive by the electrons that their orbitals miss, as their mean shows. A slab's gap and edges are those of the whole thin slab at its k-points, surface states and underside included, so they aren't the material's own. Those points omit Γ, so they can overstate even the slab's gap, and serve only to compare states. Where a molecule has no bound empty level, its LUMO is a state of its box. The dipole is the whole cell's, and is positive where its positive end is on top.", "in_order": [{"state": "the surface before the step", "is": "a minimum", "bonded_neighbours_Å": {"Si11": "Si27 2.32, Ge23 2.35, Ge12 2.43", "Ge12": "Si11 2.43, Si28 2.46, Si24 2.47"}, "loewdin_charges_e": {"Si11": 0.28, "Ge12": -0.16, "mean of all atoms": 0.04}, "gap_eV": {"r²SCAN+rVV10": 0.7, "HSE06-D3(BJ)": 1.08}, "band_edges_from_the_vacuum_eV": {"r²SCAN+rVV10": {"highest_filled": -5.33, "lowest_empty": -4.63}, "HSE06-D3(BJ)": {"highest_filled": -5.48, "lowest_empty": -4.4}}, "dipole_e_Å": -0.25}, {"state": "the arriving gas", "is": "a molecule of GeH₄", "lengths_Å": {"Ge145–H146": 1.52}, "stiff_vibrations_per_cm": [2165, 2175, 2176, 2176], "bonded_neighbours_Å": {"Ge145": "H146 1.52, H149 1.52, H148 1.52, H147 1.52", "H146": "Ge145 1.52"}, "loewdin_charges_e": {"Ge145": 0.39, "H146": -0.04, "mean of all atoms": 0.04}, "homo_lumo_gap_eV": {"r²SCAN+rVV10": 8.5, "HSE06-D3(BJ)": 8.66}}, {"state": "the adsorbed complex", "is": "a minimum off the path, the lowest that was found with the gas whole, which may lie at another site", "energy_eV": -0.49, "lengths_Å": {"Ge145–H146": 1.61, "H146–Si11": 1.78, "Ge145–Si11": 3.1}, "stiff_vibrations_per_cm": [1703, 2162, 2200, 2215], "bonded_neighbours_Å": {"Si11": "H146 1.78, Si27 2.33, Ge23 2.38, Ge12 2.48", "Ge145": "H148 1.51, H149 1.51, H147 1.52, H146 1.61", "H146": "Ge145 1.61, Si11 1.78"}, "loewdin_charges_e": {"Si11": 0.26, "Ge145": 0.51, "H146": -0.06, "mean of all atoms": 0.04}, "gap_eV": {"r²SCAN+rVV10": 0.72, "HSE06-D3(BJ)": 1.1}, "dipole_e_Å": 0.08}, {"state": "the path's start", "is": "a minimum", "energy_eV": -0.45, "lengths_Å": {"Ge145–Ge12": 3.83, "H146–Si11": 1.79, "Ge145–H146": 1.6}}, {"state": "saddle 1", "is": "a saddle", "energy_eV": -0.07, "lengths_Å": {"Ge145–Ge12": 3.15, "H146–Si11": 1.54, "Ge145–H146": 2.09}, "angles_deg": {"H146–Ge145–Ge12": 86, "Ge145–H146–Si11": 89}, "imaginary_wavenumber_per_cm": 220, "stiff_vibrations_per_cm": [1919, 2117, 2137, 2174], "bonded_neighbours_Å": {"Si11": "H146 1.54, Si27 2.34, Ge23 2.45, Ge145 2.58, Ge12 2.63", "Ge12": "Si24 2.47, Si28 2.48, Si11 2.63", "Ge145": "H148 1.52, H149 1.52, H147 1.53, Si11 2.58", "H146": "Si11 1.54"}, "loewdin_charges_e": {"Si11": 0.1, "Ge12": -0.13, "Ge145": 0.46, "H146": 0.02, "mean of all atoms": 0.04}, "gap_eV": {"r²SCAN+rVV10": 0.74, "HSE06-D3(BJ)": 1.12}, "dipole_e_Å": 0.03}, {"state": "intermediate 1", "is": "a minimum", "energy_eV": -0.95, "lengths_Å": {"Ge145–Ge12": 3.34, "H146–Si11": 1.5, "Ge145–H146": 3.04}, "stiff_vibrations_per_cm": [1799, 2113, 2120, 2136], "bonded_neighbours_Å": {"Si11": "H146 1.50, Si27 2.34, Ge145 2.37, Ge23 2.39", "Ge12": "H149 1.78, Si24 2.45, Si28 2.45", "Ge145": "H147 1.53, H148 1.53, H149 1.62, Si11 2.37", "H146": "Si11 1.50"}, "loewdin_charges_e": {"Si11": 0.18, "Ge12": 0.05, "Ge145": 0.36, "H146": -0.05, "mean of all atoms": 0.04}, "gap_eV": {"r²SCAN+rVV10": 0.71, "HSE06-D3(BJ)": 1.09}, "dipole_e_Å": -0.03, "other_bonds_since_the_reactants": "Si11–Ge145 and Ge12–H149 formed, and Si11–Ge12 parted"}, {"state": "saddle 2", "is": "a saddle", "energy_eV": -0.7, "lengths_Å": {"Ge145–Ge12": 2.78, "H146–Si11": 1.5, "Ge145–H146": 3.11}, "angles_deg": {"H146–Ge145–Ge12": 138, "Ge145–H146–Si11": 47}, "imaginary_wavenumber_per_cm": 430, "stiff_vibrations_per_cm": [1851, 2081, 2102, 2123], "bonded_neighbours_Å": {"Si11": "H146 1.50, Si27 2.33, Ge145 2.37, Ge23 2.38", "Ge12": "H149 1.58, Si24 2.39, Si28 2.39, Ge145 2.78", "Ge145": "H147 1.53, H148 1.53, H149 1.94, Si11 2.37, Ge12 2.78", "H146": "Si11 1.50"}, "loewdin_charges_e": {"Si11": 0.2, "Ge12": -0.07, "Ge145": 0.24, "H146": -0.05, "mean of all atoms": 0.04}, "gap_eV": {"r²SCAN+rVV10": 0.69, "HSE06-D3(BJ)": 1.07}, "dipole_e_Å": -0.13, "other_bonds_since_the_reactants": "Ge12–H149 formed, and Si11–Ge12 and Ge145–H149 parted"}, {"state": "the path's end", "is": "a minimum", "energy_eV": -2.14, "lengths_Å": {"Ge145–Ge12": 2.42, "H146–Si11": 1.5, "Ge145–H146": 3.2}, "stiff_vibrations_per_cm": [2044, 2096, 2112, 2136], "bonded_neighbours_Å": {"Si11": "H146 1.50, Si27 2.34, Ge145 2.37, Ge23 2.39", "Ge12": "H149 1.54, Si24 2.39, Si28 2.39, Ge145 2.42", "Ge145": "H147 1.53, H148 1.53, Si11 2.37, Ge12 2.42", "H146": "Si11 1.50"}, "loewdin_charges_e": {"Si11": 0.18, "Ge12": 0.05, "Ge145": 0.17, "H146": -0.05, "mean of all atoms": 0.04}, "gap_eV": {"r²SCAN+rVV10": 0.71, "HSE06-D3(BJ)": 1.09}, "dipole_e_Å": -0.17, "other_bonds_since_the_reactants": "Si11–Ge145 and Ge12–H149 formed, and Si11–Ge12 and Ge145–H149 parted"}]}, "structures": {"about": "Positions in Å of the reacting groups and the atoms that hold them, with the vacuum along +z. The slab is periodic in its plane, so two bonded atoms may be printed a cell apart. The minima and saddles are r²SCAN+rVV10's.", "the path's start": "Si11 8.62 7.74 14.87; Ge12 10.99 7.69 15.56; Ge23 7.80 5.69 14.00; Si24 11.43 5.86 13.97; Si27 7.85 9.73 13.93; Si28 11.44 9.49 13.95; Ge145 7.99 7.85 17.94; H146 7.65 7.83 16.37; H147 6.60 7.99 18.55; H148 8.65 6.52 18.22; H149 8.88 9.05 18.17", "saddle 1": "Si11 8.44 7.78 15.04; Ge12 11.01 7.61 15.56; Ge23 7.87 5.66 13.97; Si24 11.42 5.79 13.93; Si27 7.83 9.74 13.93; Si28 11.40 9.47 13.97; Ge145 8.70 8.40 17.54; H146 7.42 7.49 16.16; H147 7.38 9.03 17.98; H148 8.98 7.09 18.25; H149 9.83 9.41 17.64", "saddle 2": "Si11 7.75 7.76 15.25; Ge12 12.00 7.67 15.25; Ge23 7.78 5.72 14.01; Si24 11.48 5.74 13.95; Si27 7.80 9.70 13.95; Si28 11.48 9.60 13.93; Ge145 9.63 7.72 16.70; H146 6.56 7.79 16.16; H147 9.72 8.96 17.60; H148 9.66 6.48 17.59; H149 11.57 7.68 16.77", "the path's end": "Si11 7.69 7.76 15.30; Ge12 11.46 7.67 15.34; Ge23 7.78 5.74 14.02; Si24 11.47 5.75 13.91; Si27 7.80 9.68 13.97; Si28 11.48 9.58 13.90; Ge145 9.53 7.71 16.79; H146 6.41 7.79 16.08; H147 9.63 8.94 17.69; H148 9.56 6.45 17.67; H149 12.79 7.67 16.10"}, "notes_on_the_results": {"doubts": ["At the path's end one of a fragment's own H atoms bridges to its site. The equation's product has no such bridge, and the way on to it wasn't calculated.", "The program warned of the lowest product in HSE06-D3(BJ) (dispersion reference change).", "By intermediate 1, Si11–Ge12 parted too. The equation doesn't show that, and the energies include it.", "By the path's end, Si11–Ge145 and Ge12–H149 formed, and Ge145–H149 parted too. The equation doesn't show that, and the energies include it."]}, "run_times": ["relaxations with the learned potential PET-MAD and D3(BJ) (144 atoms): 68 s on 8 vCPUs (Intel Xeon).", "r²SCAN+rVV10 relaxation in our DFT code, with the learned potential PET-MAD choosing the steps, 9 runs (144 to 149 atoms): 75 to 379 s each on 16 vCPUs (AMD EPYC, Intel Xeon).", "r²SCAN+rVV10 single point in our DFT code, with a search for lower electronic states, 14 runs (144 to 149 atoms): 193 to 499 s each on 16 vCPUs (AMD EPYC, Intel Xeon).", "search for the step's paths with the learned potential PET-MAD and D3(BJ), 2 runs (149 to 163 atoms): 2,112 to 9,401 s each on 16 vCPUs (AMD EPYC).", "r²SCAN+rVV10 relaxation of a molecule in our DFT code, with the learned potential PET-MAD choosing the steps (5 atoms): 18 s on 8 vCPUs (AMD EPYC).", "r²SCAN+rVV10 single point of a molecule in our DFT code, with a search for lower electronic states (5 atoms): 19 s on 8 vCPUs (AMD EPYC).", "r²SCAN+rVV10 search for saddles and their ends in our DFT code, with the learned potential PET-MAD choosing the steps (149 atoms): 2,935 s on 16 vCPUs (AMD EPYC).", "rev-vdW-DF2 single point of a molecule in our DFT code, with a search for lower electronic states (5 atoms): 11 s on 8 vCPUs (AMD EPYC).", "RPBE single point of a molecule in our DFT code, with a search for lower electronic states (5 atoms): 6 s on 8 vCPUs (AMD EPYC).", "HSE06-D3(BJ) single point of a molecule in our DFT code, with a search for lower electronic states (5 atoms): 16 s on 8 vCPUs (AMD EPYC).", "rev-vdW-DF2 single point in our DFT code, with a search for lower electronic states, 2 runs (144 to 149 atoms): 82 to 108 s each on 16 vCPUs (AMD EPYC).", "RPBE single point in our DFT code, with a search for lower electronic states, 2 runs (144 to 149 atoms): 105 to 159 s each on 16 vCPUs (AMD EPYC, Intel Xeon).", "HSE06-D3(BJ) single point in our DFT code, with a search for lower electronic states (144 atoms): 26 s on one H200.", "rev-vdW-DF2 single points on 5 structures in our DFT code, with a search for lower electronic states (149 atoms): 567 s on 16 vCPUs (AMD EPYC).", "RPBE single points on 5 structures in our DFT code, with a search for lower electronic states (149 atoms): 330 s on 16 vCPUs (AMD EPYC).", "HSE06-D3(BJ) single points on 5 structures in our DFT code, with a search for lower electronic states (149 atoms): 134 s on one H200.", "r²SCAN+rVV10 force constants by finite differences in our DFT code, 6 runs (144 to 149 atoms): 808 to 1,430 s each on 16 vCPUs (AMD EPYC).", "r²SCAN+rVV10 force constants by finite differences in our DFT code (5 atoms): 53 s on 8 vCPUs (AMD EPYC).", "search for the lowest product with the learned potential PET-MAD and D3(BJ) (149 atoms): 328 s on 16 vCPUs (Intel Xeon).", "HSE06-D3(BJ) single point in our DFT code, with a search for lower electronic states (149 atoms): 1,711 s on 16 vCPUs (AMD EPYC)."]}